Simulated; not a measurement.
{"formula": "Au3F8", "space_group": "P2_1/c", "property": "one free layer's structure and bands, and the energy to peel it off the crystal", "method": {"name": "r²SCAN+rVV10, with HSE06 for the gap that is marked so", "program": "dft", "known_error": "Layers with moments or a Hubbard U are all but untested against measurement, and in our tests of r²SCAN+rVV10 on others its exfoliation energies lay within the wide scatter of measurements for three crystals and 35% under the one measurement for a fourth, the gaps of 11 monolayers were on average a fifth narrower than tunnelling spectra give on a substrate (which itself narrows them), and the ionisation energies of three dichalcogenides were within 0.15 eV of the usual values on a substrate, so that with the narrow gaps their affinities came out 0.4 to 0.6 eV too large, while wide-gap BN's ionisation energy was 1.5 eV too small. Those tests were all without HSE06."}, "notes": ["The layer's other figures leave out spin–orbit coupling.", "The free layer keeps the order of spins that it has within the crystal, and no other was tried.", "The layer was relaxed with about 14 Å of vacuum between its images, keeping its symmetry, and wasn't tested for distortions or unstable vibrations. Its cell is converged to about 0.3% by its stress, with any steps made between relaxations in fixed cells.", "The space group and the ground state are the bulk crystal's, as are the sizes of the errors in the later notes, though their warnings about the method hold for the layer too.", "The remaining notes are on the crystal's structure and ground state.", "Without a U, the gap in r²SCAN+rVV10 of a compound with moments on an open d shell can be several times too narrow.", "r²SCAN+rVV10 can choose the wrong magnetic order, or give one to a crystal that really has none."], "caution": "Some of these results are doubtful; see the notes after them.", "structure": {"free_layer": {"layer_group_in_its_standard_setting": "p2_1/b11", "cell": {"a": 7.716, "b": 10.232, "gamma": 90.0}, "columns": ["element", "x", "y", "height_Å", "moment_within_its_sphere_μB"], "atoms": [["Au", 0.1031, 0.8304, -0.269, 0.01], ["Au", 0.6031, 0.6696, -0.269, 0.01], ["Au", 0.0, 0.5, 0.0, 0.56], ["Au", 0.5, 0.0, 0.0, 0.56], ["Au", 0.3969, 0.3304, 0.269, 0.01], ["Au", 0.8969, 0.1696, 0.269, 0.01], ["F", 0.4332, 0.7603, -1.301, 0.0], ["F", 0.9332, 0.7397, -1.301, 0.0], ["F", 0.0836, 0.9862, -1.289, 0.0], ["F", 0.5836, 0.5138, -1.289, 0.0], ["F", 0.2244, 0.4203, -0.868, 0.08], ["F", 0.7244, 0.0797, -0.868, 0.08], ["F", 0.3687, 0.1673, -0.76, 0.08], ["F", 0.8687, 0.3327, -0.76, 0.08], ["F", 0.1313, 0.6673, 0.76, 0.08], ["F", 0.6313, 0.8327, 0.76, 0.08], ["F", 0.2756, 0.9203, 0.868, 0.08], ["F", 0.7756, 0.5797, 0.868, 0.08], ["F", 0.4164, 0.4862, 1.289, 0.0], ["F", 0.9164, 0.0138, 1.289, 0.0], ["F", 0.0668, 0.2603, 1.301, 0.0], ["F", 0.5668, 0.2397, 1.301, 0.0]], "relaxed_in": "r²SCAN+rVV10"}, "bulk_crystal": {"cell": {"a": 5.117, "b": 10.645, "c": 7.63, "beta": 132.19}, "sites": [["Au", "2a", 0, 0, 0], ["Au", "4e", 0.1346, 0.1805, 0.4523], ["F", "4e", 0.0545, 0.6553, 0.7052], ["F", "4e", 0.1832, 0.5976, 0.3599], ["F", "4e", 0.3384, 0.0223, 0.6067], ["F", "4e", 0.4178, 0.2306, 0.2468]], "relaxed_in": "r²SCAN+rVV10", "starting_structure": "a measured one from the Crystallography Open Database"}}, "values": {"exfoliation_energy_meV_per_Å2": 26.1, "exfoliation_energy_meV_per_atom": 97, "layer_band_gap_eV": 1.23, "layer_gap_is_direct": true, "layer_least_direct_gap_within_one_spin_eV": 1.95, "layer_valence_top_at": "Γ", "layer_conduction_bottom_at": "Γ", "layer_band_gap_hse06_eV": 2.79, "layer_band_gap_with_spin_orbit_eV": 1.16, "layer_ionisation_energy_eV": 8.14, "layer_electron_affinity_eV": 6.91, "layer_magnetic_order": "ferromagnetic", "layer_net_moment_μB_per_formula_unit": 1.0, "layer_thickness_between_outermost_nuclei_Å": 2.6, "layer_strain_when_freed_percent": {"least": -3.9, "greatest": 1.1}, "layer_spacing_in_the_crystal_Å": 3.79, "shortest_contact_between_layers_Å": 2.62}, "ground_state": {"method": "r²SCAN+rVV10", "program": "dft", "energy_above_hull_meV_per_atom": 0, "magnetic_order": "ferromagnetic", "kind_of_order_is_decided_in_this_method": false}, "notes_on_the_results": {"notes": ["The layer changes its shape when it's freed, with atoms moving by up to 0.7 Å.", "The edges of the layer's gap belong to opposite spins.", "Where the edges lie is less sure than the gap, since other valleys may come close.", "In HSE06, by the DFT code, at the same positions and without spin–orbit coupling, the layer's gap is 2.79 eV. The crystal's gap in HSE06 is 2.70 eV.", "In the DFT code's r²SCAN+rVV10, the layer's gap is 1.16 eV with spin–orbit coupling and 1.23 eV without. The run with the coupling was started with the spins along the layer's normal.", "The shortest contact between the crystal's layers is Au–F, which may be partly a chemical bond, unlike those in the van der Waals crystals of our tests.", "The remaining notes are on the crystal's structure and ground state.", "The magnetic order is undecided, since the lowest states are too close to rank with confidence.", "The gap depends on the order: in r²SCAN+rVV10 and on the same k-points, another state, with opposed spins and no net moment, has a gap that is 0.07 eV wider."]}, "run_times": {"this_property": ["r²SCAN+rVV10 single point, 12 runs (22 atoms, spin-polarised): from 7 s (6 k-points, cell with vacuum) to 15 s (63 k-points) on 16 vCPUs (AMD EPYC), summing to 2.1 min.", "r²SCAN+rVV10 relaxation in a fixed cell, 5 runs (22 atoms, 9 k-points, spin-polarised, cell with vacuum): from 19 s (5 steps) to 29 s (9 steps) on 16 vCPUs (AMD EPYC), summing to 2.0 min.", "r²SCAN+rVV10 single point with band energies, 4 runs (22 atoms, 9 k-points, spin-polarised, cell with vacuum): from 13 s (bands at 10 k-points) to 37 s (bands at 33 k-points) on 16 vCPUs (AMD EPYC), summing to 1.7 min.", "HSE06 single point with band energies (22 atoms, 4 k-points, bands at 1 k-point, spin-polarised, cell with vacuum): 48 s on 32 vCPUs (Intel Xeon).", "HSE06 single point with band energies (22 atoms, 24 k-points, bands at 6 k-points, spin-polarised): 75 s on 16 vCPUs (AMD EPYC).", "r²SCAN+rVV10+SOC single point with band energies (22 atoms, 6 k-points, bands at 12 k-points, cell with vacuum): 3.0 min on 16 vCPUs (AMD EPYC).", "Together these used 3.1 vCPU-hours."]}}